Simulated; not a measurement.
{"formula": "C8H14ClGaN6S2", "space_group": "P-1", "property": "point defect", "of": {"defect": "S vacancy", "site": ["S", "2i", 0.1228, 0.6208, 0.97]}, "method": {"name": "DD-RSH-CAM supercell at one k-point, with the atoms held where r²SCAN+rVV10 left them after a search in PBEsol, and corrected for its size", "program": "VASP 6.6.1, with our DFT code for the band gap and the permittivities, and pydefect 0.10.1 for the correction", "known_error": "Seven anion vacancies' levels were 0.2 eV from measured ones on average."}, "notes": ["Only the nearest neighbours are listed, so longer bonds may be left out."], "caution": "The crystal's structure or ground state is in some doubt; see the notes after the results.", "values": {"host_band_gap_eV": 3.53, "stable_charges": [0], "transition_levels": []}, "structure": {"cell": {"a": 7.432, "b": 8.3, "c": 12.78, "alpha": 71.93, "beta": 87.4, "gamma": 63.33}, "sites": [["Ga", "2i", 0.0586, 0.1718, 0.1995], ["C", "2i", 0.0292, 0.8267, 0.2345], ["C", "2i", 0.0585, 0.3017, 0.7665], ["C", "2i", 0.2068, 0.7694, 0.3089], ["C", "2i", 0.2396, 0.7585, 0.9803], ["C", "2i", 0.237, 0.1644, 0.5373], ["C", "2i", 0.3285, 0.5693, 0.3809], ["C", "2i", 0.4687, 0.0165, 0.3213], ["C", "2i", 0.4913, 0.7768, 0.0878], ["N", "2i", 0.0433, 1.0002, 0.8347], ["N", "2i", 0.1962, 0.9326, 0.913], ["N", "2i", 0.2557, 0.9044, 0.3017], ["N", "2i", 0.3672, 0.9997, 0.6288], ["N", "2i", 0.3829, 0.6809, 0.0655], ["N", "2i", 0.4246, 0.8716, 0.357], ["H", "2i", 0.0151, 0.561, 0.2983], ["H", "2i", 0.0483, 0.325, 0.8468], ["H", "2i", 0.123, 0.1344, 0.509], ["H", "2i", 0.1629, 0.2917, 0.5626], ["H", "2i", 0.2199, 0.2324, 0.7572], ["H", "2i", 0.2653, 0.5416, 0.4598], ["H", "2i", 0.3238, 0.1934, 0.4693], ["H", "2i", 0.3288, 0.8921, 0.6574], ["H", "2i", 0.3307, 0.4693, 0.3414], ["H", "2i", 0.3847, 0.9179, 0.0907], ["H", "2i", 0.4176, 0.3101, 0.8326], ["H", "2i", 0.4258, 0.5439, 0.1117], ["H", "2i", 0.41, 0.2062, 0.9762], ["H", "2i", 0.4825, 0.543, 0.399], ["S", "2i", 0.1228, 0.6208, 0.97], ["S", "2i", 0.3332, 0.229, 0.2114], ["Cl", "2i", 0.1532, 0.7201, 0.6782]], "relaxed_in": "r²SCAN+rVV10", "starting_structure": "a measured one from the Crystallography Open Database"}, "ground_state": {"method": "r²SCAN+rVV10", "program": "our DFT code", "energy_above_hull_meV_per_atom": 221, "magnetic_order": "none"}, "notes_on_the_results": {"notes": ["Charges from +2 to −2 were calculated, in a supercell of 192 atoms whose images lie 13.2 Å apart. There, at one mean-value k-point, away from Γ, VASP relaxed eight defect structures with PBEsol, and then, with r²SCAN+rVV10, the best at each charge that the defect held. A relaxation stops, often at its first step in the second functional, once it is predicted to gain under 4 meV more in the first or 8 meV in the second, and that gain is counted. One that runs out of steps may have up to 50 meV left. The size correction (after Kumagai and Oba) uses a static permittivity of 3.3 to 5.5 by axis. Of two sites it is on the one that is lowest at a charge of 0, by 0.17 eV in PBEsol. Its other charges were started only there, and on another site its levels may differ.", "VASP then ran DD-RSH-CAM on one of the defect's structures and on the perfect cell, with the atoms held. Those are the states that were stable in r²SCAN or might become so, and the hybrid hasn't tested any other charge. The valence-band top is the perfect cell's highest level, moved by r²SCAN's step from its k-point to the true top, and the gap of 3.5 eV is DD-RSH-CAM's by our DFT code. DD-RSH-CAM's share of exact exchange falls from 100% at short range to 29% at long range, which is the inverse of the crystal's electronic permittivity, and is half way between at 0.4 Å.", "The defect is neutral at every Fermi level, with no level found in the gap. No positive state was found to be stable in the gap. No negative state was found to be stable in the gap.", "Counting from the valence-band top, the study from r²SCAN+rVV10's energies, in HSE06's gap of 2.3 eV, has no level in the gap.", "At a charge of 0, one H atom nearby moves 1.1 Å towards the site, and then has 1 C at 1.09 Å, while 3 other H atoms move 0.7 to 1.0 Å towards the site.", "The remaining notes are on the crystal's structure and ground state.", "Its volume ends 5% smaller than in the measured structure from which it began. The calculation leaves out thermal and zero-point expansion.", "In our tests on crystals of molecules, so narrow a gap in r²SCAN+rVV10 was typically 25 to 40% narrower than HSE06's, which may itself be too narrow."]}, "run_times": {"this_property": ["Our DFT code, r²SCAN DFPT permittivity and Born charges with their ground state (64 atoms, 24 k-points, further k-points of its own for the field's response): 82 s on 16 vCPUs (Intel Xeon).", "Our DFT code, RPA@r²SCAN dielectric matrix at one q-point with its ground state (64 atoms, 2 k-points, 2,777 empty bands, 100 eV screening cutoff): 5.2 min on 16 vCPUs (Intel Xeon).", "Our DFT code, DD-RSH-CAM single point (64 atoms, 18 k-points): 5.0 min on 32 vCPUs (Intel Xeon).", "Our DFT code, DD-RSH-CAM's screened stand-in single point with band energies (64 atoms, 18 k-points, bands at 3 k-points): 7.3 min on 32 vCPUs (Intel Xeon).", "Our DFT code, r²SCAN single point, 2 runs (64 atoms): 10 s (18 k-points) and 33 s (75 k-points) on 16 vCPUs (Intel Xeon).", "Our DFT code, r²SCAN single point with band energies, 3 runs (64 atoms): from 30 s (18 k-points, bands at 38 k-points) to 63 s (18 k-points, bands at 95 k-points) on 16 vCPUs (Intel Xeon), summing to 2.2 min.", "Our DFT code, HSE06 single point with band energies (64 atoms, 18 k-points, bands at 2 k-points): 6.1 min on 32 vCPUs (Intel Xeon).", "Our DFT code, r²SCAN DFPT Γ-point phonons, permittivity and Born charges with their ground state (64 atoms, 24 k-points, further k-points of its own for the field's response): 3.7 min on 16 vCPUs (AMD EPYC).", "pydefect, finite-size charge corrections, 6 runs: 2 to 3 s each on 4 vCPUs (AMD EPYC), summing to 13 s.", "Its runs, timed or not, include those on the perfect crystal, and the semilocal search for the defect's structures."]}}